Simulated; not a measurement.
{"formula": "Bi3TeSe6", "space_group": "P2_1/m", "property": "plasma frequency and Fermi velocity", "method": {"name": "r²SCAN+rVV10", "program": "The DFT code and BoltzTraP2 26.3.1", "known_error": "In our tests on 28 metals, its plasma frequencies missed the measured ones by 13% in the median and were mostly too high, most of all in the magnets Fe and FeSn, at 1.7 and 2.6 times the measured."}, "notes": ["BoltzTraP2 interpolated the bands from 270 irreducible k-points. The sums over the Fermi surface are at 300 K, without spin–orbit coupling. The plasma frequency is Drude's, unscreened. All electrons are taken to have one mean free path λ, which isn't calculated. Correlations that make electrons heavier are left out."], "caution": "Some of these results are doubtful; see the notes after them.", "structure": {"cell": {"a": 12.117, "b": 4.347, "c": 12.189, "beta": 109.12}, "sites": [["Bi", "2e", 0.0499, 0.25, 0.3412], ["Bi", "2e", 0.4275, 0.25, 0.8579], ["Bi", "2e", 0.6512, 0.25, 0.5684], ["Te", "2e", 0.8407, 0.25, 0.0382], ["Se", "2e", 0.0368, 0.25, 0.8843], ["Se", "2e", 0.238, 0.25, 0.2657], ["Se", "2e", 0.4025, 0.25, 0.0775], ["Se", "2e", 0.4287, 0.25, 0.6046], ["Se", "2e", 0.7563, 0.25, 0.2052], ["Se", "2e", 0.8717, 0.25, 0.5081]], "relaxed_in": "r²SCAN+rVV10", "starting_structure": "a calculated one from the Alexandria database"}, "values": {"plasma_frequency_eV": 1.8, "rms_fermi_velocity_1e5_m_per_s": 8.64, "resistivity_times_mean_free_path_1e-16_ohm_m2": 134, "lowest_plasma_frequency_eV": 0.16, "highest_plasma_frequency_eV": 3.1, "resistivity_times_mean_free_path_along_best_axis_1e-16_ohm_m2": 45.3, "resistivity_times_mean_free_path_along_worst_axis_1e-16_ohm_m2": null}, "ground_state": {"method": "r²SCAN+rVV10", "program": "dft", "energy_above_hull_meV_per_atom": 69, "magnetic_order": "none"}, "notes_on_the_results": {"notes": ["The plasma frequency is 3.10 eV along b, 0.27 at 4° from the normal to the bc plane and 0.16 at 4° from c, with a root mean square of 1.80. On their own k-mesh, these sums have 0.050 states per eV and atom at the Fermi level.", "The resistivity times λ is 45.3 × 10⁻¹⁶ Ω m² along b, 4900 at 3° from the normal to the bc plane and 13000 at 3° from c, with a harmonic mean of 134. A product of over 999 isn't given as a value, since it is only rough, and the k-mesh's noise can make it far too low.", "A plasma frequency under 0.2 eV may be mostly the k-mesh's noise.", "Its free electrons move almost only along one direction. Such a metal often opens a gap by a Peierls distortion, which needs a larger cell or less symmetry than the relaxation allows.", "The remaining notes are on the crystal's structure and ground state.", "Spin–orbit coupling takes the ground state's density of states at the Fermi level from 0.05 to 0.17 per eV per atom."]}, "run_times": {"this_property": ["r²SCAN+rVV10 single point with band energies, 5 runs (20 atoms, 84 k-points): from 30 s (bands at 44 k-points) to 1.8 min (bands at 320 k-points) on 16 vCPUs (AMD EPYC), summing to 5.7 min.", "BoltzTraP2, band interpolation and Boltzmann transport, 3 runs (20 atoms, 4 bands): from 2 s (44 irreducible k-points) to 2 s (270 irreducible k-points) on 4 vCPUs (Intel Xeon), summing to 6 s.", "Together these used 92 vCPU-minutes."]}}